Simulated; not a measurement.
{"formula": "Ag14ZnIn", "space_group": "Amm2", "property": "electric field gradients and quadrupole couplings", "method": {"name": "r²SCAN", "program": "dft", "known_error": "In our tests on 74 crystals, 83 quadrupole couplings of various elements lay typically 10% from the measured ones, and within 25% four times in five, though small ones can be far off."}, "notes": ["Spin–orbit coupling is left out, which can move the gradients at and beside In. In our tests it moved some heavy elements' by next to nothing, and Bi's in Bi₂Se₃ by over half."], "caution": "Some of these results are doubtful; see the notes after them.", "values": {"sites": null}, "structure": {"cell": {"a": 9.521, "b": 5.874, "c": 9.947}, "sites": [["Ag", "2a", 0, 0, 0.0002], ["Ag", "2a", 0, 0, 0.5], ["Ag", "4c", 0.2459, 0, 0.1696], ["Ag", "4c", 0.2513, 0, 0.6705], ["Ag", "4d", 0, 0.2486, 0.7506], ["Ag", "4e", 0.5, 0.2486, 0.0911], ["Ag", "8f", 0.2503, 0.2464, 0.9197], ["Zn", "2b", 0.5, 0, 0.8414], ["In", "2b", 0.5, 0, 0.341]], "relaxed_in": "r²SCAN", "starting_structure": "a calculated one from the Alexandria database"}, "ground_state": {"method": "r²SCAN", "program": "dft", "energy_above_hull_meV_per_atom": 16, "magnetic_order": "none"}, "notes_on_the_results": {"notes": ["The gradients are for atoms at rest. Vzz is the tensor's principal value of largest size, in 10²¹ V/m², and η its asymmetry. C_Q is the size of eQVzz/h, for ¹¹⁵In, which has spin 9/2 and Q = +772 mb (Stone, IAEA, INDC(NDS)-0833, 2021). A site's number counts its element's sites in the structure's order. None is given as a value, since a gradient at In didn't settle.", "The gradient at In didn't settle, since its Vzz of about −1.12 changes by 1.06 on a coarser mesh of k-points.", "Vzz at other sites: Ag1 −0.45, Ag2 −0.31 (with η = 0.86, so of unsure sign), Ag3 −0.36, Ag4 +0.29, Ag5 −0.25, Ag6 +1.79, Ag7 +1.04, Zn −0.33. Vzz at Ag1, Ag2, Ag3, Ag4, Ag5, Ag7 and Zn is unsure, since it changes much with the k-points.", "At another element's site that isn't called unsure, a coarser mesh of k-points may change the gradient by up to a quarter, or by 0.04 × 10²¹ V/m² where it is small."]}, "run_times": {"this_property": ["r²SCAN single point with electric field gradients, 2 runs (16 atoms): 35 s (336 k-points) and 1.7 min (847 k-points) on 16 vCPUs (Intel Xeon)."]}}